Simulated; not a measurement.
{"formula": "AgS2O6Cl2", "space_group": "P-1", "property": "magnetic ground state among collinear orders", "method": {"name": "r²SCAN+rVV10", "program": "dft", "known_error": "On insulators without a U in our tests, it told rightly whether a magnet has a net moment or is an antiferromagnet in 124 of 135, missed measured ordered moments by 0.4 μB on average, and gave an order to 9 of 22 that really have none. Its competing phases and elements may have used any of our builds. Put on one zero, their energies agreed within 0.13 meV per atom in nine of ten, but about one magnetic run in fifty ended in another state."}, "notes": ["The moments are spins alone, and a site's is that within a sphere whose radius is about 0.4 of its atom's shortest bond.", "A label such as O1 counts that element's sites, in the structure's order.", "Without a U, the gap in r²SCAN+rVV10 of a compound with moments on an open d shell can be several times too narrow."], "caution": "Some of these results are doubtful; see the notes after them.", "structure": {"cell": {"a": 4.864, "b": 5.03, "c": 9.782, "alpha": 86.13, "beta": 88.81, "gamma": 61.24}, "sites": [["Ag", "1a", 0, 0, 0], ["S", "2i", 0.3501, 0.3209, 0.8209], ["Cl", "2i", 0.3441, 0.2947, 0.615], ["O", "2i", 0.0566, 0.3287, 0.8662], ["O", "2i", 0.3616, 0.595, 0.8427], ["O", "2i", 0.3729, 0.9628, 0.1321]], "relaxed_in": "r²SCAN+rVV10", "starting_structure": "a calculated one from the Alexandria database"}, "values": {"magnetic_order": "antiferromagnetic", "kind_of_order_is_decided_in_this_method": true, "net_moment_μB_per_formula_unit": 0.0, "site_moments_μB": {"Ag": [0.48, -0.48], "O1": [0.06, -0.06], "O3": [0.06, -0.06]}, "list_of_orders_from_another_structure_or_filling": [{"order": "the ground state's order (spins opposed in all of the Ag–Ag pairs at 4.87 Å, none at 5.02 Å, all at 5.04 Å and all at 9.79 Å)", "energy_meV_per_magnetic_atom": -22}, {"order": "spins opposed in all of the Ag–Ag pairs at 4.87 Å, none at 5.02 Å, all at 5.04 Å and none at 9.79 Å", "energy_meV_per_magnetic_atom": -22}, {"order": "spins opposed in all of the Ag–Ag pairs at 4.87 Å, all at 5.02 Å, none at 5.04 Å and none at 9.79 Å", "energy_meV_per_magnetic_atom": -21}, {"order": "spins opposed in none of the Ag–Ag pairs at 4.87 Å, none at 5.02 Å, none at 5.04 Å and all at 9.79 Å", "energy_meV_per_magnetic_atom": -0.1}, {"order": "parallel spins", "energy_meV_per_magnetic_atom": 0}]}, "ground_state": {"method": "r²SCAN+rVV10", "program": "dft", "energy_above_hull_meV_per_atom": 38}, "notes_on_the_results": {"notes": ["By their coarse meshes of k-points, the list's energies can be several meV off.", "The runs in the list of orders had another structure, spin state or filling of the orbitals than the ground state, so their energies don't measure the coupling of its spins.", "The crystal's relaxation began in space group P-3 with 11 atoms in the primitive cell, and didn't keep that symmetry.", "Spins are opposed in all of the Ag–Ag pairs at 4.86 Å and in half at 5.04 Å. The spins form alternating (1 0 −1) layers, 3.9 Å apart.", "This is the lowest state found from 14 collinear starts. The list's distances and energies, per Ag, are from rougher runs with fewer k-points, on one structure close to the final one. With the two compared states relaxed and with the full k-points, this state lies 23 meV per Ag below parallel spins. The list leaves out further states, from +0.2 up.", "The starting structure's symmetry leaves electrons in a partly filled degenerate level, so strains that split it were tried too, and led to this state.", "Parallel spins gain 115 meV per Ag on leaving the crystal's symmetry, under which the electrons share a degenerate level's orbitals equally. That comes from filling some of those orbitals rather than others, together with the distortion, and mostly from the filling if the atoms hardly move. The comparison of the orders allows for it."]}}